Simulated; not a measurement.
{"formula": "WO3", "space_group": "Pbcm", "property": "Seebeck coefficient against doping and temperature", "of": {"carriers": "holes"}, "method": {"name": "Boltzmann equation at a constant relaxation time, on r²SCAN's bands with spin–orbit coupling", "program": "The DFT code and BoltzTraP2 26.3.1"}, "notes": ["BoltzTraP2 interpolated the bands from 563 k-points that symmetry leaves distinct, and misses further points near the edges by about 1 meV.", "Each mass is that of one parabolic band with as many holes and the same conductivity or Seebeck coefficient.", "The values without an axis are for grains of all orientations side by side.", "While one sign of carrier conducts, the coefficient depends on how the relaxation time changes with energy, and not on its length. The second set of values has scattering in proportion to the density of states, which in doped crystals missed measurements by more, nearly always falling short, and sometimes had the wrong sign.", "Doping only moves the Fermi level in the static crystal's bands, which is crude at 10²¹ per cm³. Phonon drag and polarons are left out, and whether the crystal can be so doped or so heated isn't calculated.", "The remaining notes are on the crystal's structure and ground state.", "A real form can lie above another if it is made at high pressure or temperature. DFT can also misrank two forms, as r²SCAN puts rutile above anatase, and hcp Co above bcc.", "The gap in r²SCAN is typically 20 to 30% too narrow, by our tests."], "caution": "Some of these results are doubtful; see the notes after them.", "structure": {"cell": {"a": 3.874, "b": 7.728, "c": 7.461}, "sites": [["W", "4d", 0.0495, 0.2182, 0.25], ["O", "4c", 0.9957, 0.25, 0], ["O", "4d", 0.005, 0.9905, 0.25], ["O", "4d", 0.4958, 0.7374, 0.25]], "relaxed_in": "r²SCAN", "starting_structure": "a calculated one from the Materials Project"}, "values": {"net_doping_per_cm3": [1e+18, 1e+19, 1e+20, 1e+21], "seebeck_coefficient_microvolt_per_K": {"300 K": [708, 510, 314, 130], "600 K": [783, 585, 387, 193], "900 K": [826, 628, 430, 234]}, "seebeck_coefficient_with_scattering_by_density_of_states_microvolt_per_K": {"300 K": [665, 467, 275, 116], "600 K": [755, 557, 360, 170], "900 K": [797, 599, 402, 207]}, "seebeck_coefficient_by_axis_microvolt_per_K": {"a": {"300 K": [795, 596, 392, 164], "600 K": [824, 626, 427, 222], "900 K": [859, 660, 462, 262]}, "b": {"300 K": [683, 484, 288, 112], "600 K": [765, 567, 369, 180], "900 K": [815, 617, 419, 227]}, "c": {"300 K": [712, 514, 317, 131], "600 K": [780, 582, 384, 188], "900 K": [817, 618, 420, 223]}}, "conductivity_over_relaxation_time_1e18_per_ohm_m_s": {"300 K": [0.017, 0.17, 1.7, 16], "600 K": [0.016, 0.16, 1.6, 16], "900 K": [0.016, 0.16, 1.6, 15]}, "conductivity_over_relaxation_time_by_axis_1e18_per_ohm_m_s": {"a": {"300 K": [0.0061, 0.061, 0.65, 9.4], "600 K": [0.0095, 0.095, 0.96, 11], "900 K": [0.011, 0.11, 1.1, 12]}, "b": {"300 K": [0.023, 0.23, 2.2, 19], "600 K": [0.019, 0.19, 1.8, 17], "900 K": [0.017, 0.17, 1.7, 16]}, "c": {"300 K": [0.021, 0.21, 2.1, 21], "600 K": [0.02, 0.2, 2.0, 20], "900 K": [0.019, 0.19, 1.9, 19]}}, "undoped_seebeck_coefficient_microvolt_per_K": {"900 K": -618}, "undoped_seebeck_coefficient_with_scattering_by_density_of_states_microvolt_per_K": {"900 K": -1020}, "undoped_seebeck_coefficient_by_axis_microvolt_per_K": {"a": {"900 K": 1130}, "b": {"900 K": -693}, "c": {"900 K": -730}}, "undoped_conductivity_over_relaxation_time_1e18_per_ohm_m_s": {"900 K": 0.00026}, "undoped_conductivity_over_relaxation_time_by_axis_1e18_per_ohm_m_s": {"a": {"900 K": 4.1e-05}, "b": {"900 K": 0.00033}, "c": {"900 K": 0.00041}}, "undoped_carriers_of_each_sign_per_cm3": {"900 K": 3600000000000000.0}, "fermi_level_below_the_valence_band_top_eV": {"300 K": [-0.15, -0.09, -0.03, 0.06], "600 K": [-0.35, -0.23, -0.11, 0.03], "900 K": [-0.57, -0.39, -0.21, -0.01]}, "conductivity_mass_in_electron_masses": {"300 K": [1.7, 1.7, 1.7, 1.7], "600 K": [1.8, 1.8, 1.8, 1.8], "900 K": [1.8, 1.8, 1.8, 1.8]}, "seebeck_mass_in_electron_masses": {"300 K": [5.3, 5.3, 5.3, 5.0], "600 K": [4.7, 4.7, 4.7, 4.5], "900 K": [4.4, 4.4, 4.4, 4.3]}, "highest_power_factor_over_relaxation_time_1e10_W_per_m_K2_s": {"300 K": 28, "600 K": 59, "900 K": 84}, "doping_at_that_power_factor_per_cm3": {"300 K": 7e+20, "600 K": 1e+21, "900 K": 1e+21}, "seebeck_coefficient_at_that_power_factor_microvolt_per_K": {"300 K": 153, "600 K": 193, "900 K": 234}, "gap_of_these_bands_eV": 1.83}, "ground_state": {"method": "r²SCAN", "program": "dft", "energy_above_hull_meV_per_atom": 7, "magnetic_order": "none"}, "notes_on_the_results": {"notes": ["The bands have a gap of 1.83 eV, against a gap of 1.90 eV without spin–orbit coupling.", "Within 0.3 eV of their top, the valence bands have maxima at the zone-boundary point k = (0.5, 0, 0) (one valley), at the zone-boundary point k = (0.5, 0, 0) (one valley, shared by 2 bands, 0.04 eV lower) and at the zone-boundary point k = (0.5, 0, 0) (one valley, shared by 2 bands, 0.22 eV lower). Here k is in the reciprocal axes of the conventional cell. Valleys with a barrier of under 15 meV between them count as one.", "The undoped values hang on the gap, and the coefficient above all on the assumption that electrons and holes have the same relaxation time. At 900 K they hold only for a perfect crystal, since a real one's defects can outnumber so few carriers. At 900 K the coefficient can be tens of μV/K off, since the sums count no state over 18 kT from the Fermi level. At 300 and 600 K the gap is too wide for the sums to give them.", "The highest power factor is sought among the dopings of 10¹⁷ to 10²¹ per cm³ that give the coefficient the carriers' own sign, and leave the Fermi level within 0.5 eV of the gap. At 600 and 900 K it is still rising at one of those limits.", "The remaining notes are on the crystal's structure and ground state.", "The crystal's relaxation began in space group P2_1/c with 16 atoms in the primitive cell, and ended within 0.03 Å of the higher symmetry of space group Pbcm.", "The crystal lies 7 meV per atom above another structure of this formula, a measured one (COD 2106293) in space group P-1."], "on_the_method": {"known_error": "In our only tests with gaps over 1 eV in r²SCAN, on three oxides and TiCoSb, whose gaps reach 2.2 eV, it fell short of all 14 measured coefficients, typically by a third."}}, "run_times": {"this_property": ["r²SCAN+SOC single point with band energies, 3 runs (16 atoms, 54 k-points): from 23 s (bands at 63 k-points) to 62 s (bands at 262 k-points) on 16 vCPUs (AMD EPYC), summing to 2.4 min.", "BoltzTraP2, band interpolation and Boltzmann transport (16 atoms, 17 bands, 563 irreducible k-points): 6 s on 4 vCPUs (AMD EPYC).", "BoltzTraP2, band interpolation and search for valleys (16 atoms, 17 bands, 563 irreducible k-points): 4 s on 4 vCPUs (AMD EPYC).", "Together these used 39 vCPU-minutes."]}}